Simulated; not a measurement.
{"fragment": "BHF", "formula": "BHF", "face": "Ir(100)", "about": "Part of a network of reactions for the thermal atomic layer deposition of Ir on itself. The slab was cut from the crystal at rev-vdW-DF2's lattice (a = 3.859 Å), and is 7.7 Å thick, with its lowest 60% of atoms held. In rev-vdW-DF2 its surface energy is 22% above that of the lowest face that was tried, (111). In rev-vdW-DF2's tests of this slab with Cl, CO and an adatom, a finer k-mesh than the energies' moved an energy of adsorption by up to 0.009 eV (0.5%), a wider cell (where the site was the same) by 0.02 eV (0.9%), and more held layers by 0.06 eV (3.3%), where the percentages are of those energies' mean size. This face is as it was cut. A real clean Ir(100) takes on a denser, nearly hexagonal top layer, which many adsorbates undo, and which wasn't calculated.", "method": "Plane-wave PAW DFT. rev-vdW-DF2 made the structures and vibrations, from starts that learned potentials proposed, and r²SCAN+rVV10, optB88-vdW and RPBE are single points on those structures. optB88-vdW is close kin to rev-vdW-DF2, so their agreement shows little, and RPBE has no dispersion, so it binds large fragments too weakly. A star marks what is adsorbed. Each fragment is alone in its cell on a clean face, where a film that grows is crowded and rough. Energies are electronic, with no zero-point energy unless they say so. The slab is Ir80, with its lowest 48 atoms held, in a cell of 1.19 nm² by 22.5 Å, with a dipole correction. Its k-mesh is 2×2 shifted for structures and 3×3 shifted for energies, which are extrapolated from a Gaussian smearing of 0.2 eV. Each energy had a search for lower electronic states. rev-vdW-DF2's also tested for a magnet, and the other methods have spin only where it found one. Free molecules and solids were relaxed in rev-vdW-DF2 too, in cells and meshes of their own, and each method has one cutoff for them and the slab. Atoms count as bonded within 1.22 times the sum of their covalent radii plus 0.1 Å, and hollows of different stacking aren't told apart. Wavenumbers are with the slab held still, so by the reduced mass the stretch of a bond to one of its atoms is too low, by up to about half where that atom is much the lighter.", "search": "The learned potential PET-MAD relaxed 40 starts, which were made by docking it at random sites. It then tried 16 changes to the lowest. Another learned potential relaxed 96 more starts. DFT relaxed 3 of the proposed structures.", "known_errors": ["Against 9 binding energies of H, O and small molecules on Ru, Rh and Ir, derived from measurements, the mean absolute error was 0.33 eV (29% of the mean size) in rev-vdW-DF2, 0.49 (43%) in r²SCAN+rVV10, 0.33 (29%) in optB88-vdW and 0.29 (25%) in RPBE. In rev-vdW-DF2, all of them were too strong. RPBE's error is mostly that of NH₃ and two alkanes, which it binds too weakly or not at all. In rev-vdW-DF2, 7 differences between them of over 0.2 eV (0.61 on average) were 25% off, and 100% had the right sign. So rev-vdW-DF2 missed our pass mark (0.2 eV and 25%, with differences under 50% off and 85% right in sign). Trends between faces are barely tested. No measured case had a halogen, a precursor or a large ligand, or was on Mo or a compound.", "A random 75 early fragments were searched again, about three times as hard and from another seed. In rev-vdW-DF2 that found a state over 0.1 eV lower (3% of a mean formation energy) in 6 of them, by at most 0.8 eV. The larger ones among them had had about 50 to 65 starts on PET-MAD, where later ones have 112."], "first_starts_that_became_something_else_on_PET-MAD": {"BF* + H*": 35}, "formation_energy_eV": {"reaction": "BH3(g) + HF(g) → BHF* + 1.5 H2(g)", "rev-vdW-DF2": -2.6, "r²SCAN+rVV10": -2.79, "optB88-vdW": -2.57, "RPBE": -2.05, "range": "0.74 eV, 30% of their mean size (0.22 eV without RPBE)", "signs": "agree"}, "in_rev-vdW-DF2": {"bonded": "B to 2 Ir", "bonds_to_the_slab_Å": {"B1–Ir(s)": [2.24, 2.25]}, "own_bonds_Å": {"B1–H2": 1.22, "B1–F3": 1.35}, "bader_charge_e": 0.06, "bader_charges_e": {"B1": 1.42, "H2": -0.54, "F3": -0.82}, "work_function_eV": {"clean": 5.81, "with_it": 5.99}, "d_band_centre_of_the_bonded_atoms_when_clean_eV": -2.02, "largest_move_of_a_slab_atom_Å": 0.05, "wavenumbers_cm-1": "32 60 174 221 401 496 966 1122 2350", "structure_Å": "B1 0.00 0.00 1.83; H2 0.00 -1.11 2.34; F3 0.00 1.06 2.67; Ir(s) -1.33 0.13 0.03; Ir(s) 1.33 0.13 0.03"}, "doubts": ["Some of these results are doubtful; see the notes after them."], "notes_on_the_results": {"doubts": ["In DFT 1 of its 3 starts didn't stay whole, and the lowest of those became BF* + H*, so this minimum may be a high and short-lived one, whose energy is no guide to how strongly the face binds it."]}, "run_times": ["a search for a fragment's poses with the learned potential PET-MAD (83 atoms): 270 s on 16 vCPUs (Intel Xeon).", "relaxations with a learned potential, and not DFT (83 atoms): 14 s on one shared H100.", "rev-vdW-DF2 relaxation of a slab, 4 runs (80 to 83 atoms): 57 to 652 s each on 16 vCPUs (AMD EPYC, Intel Xeon).", "rev-vdW-DF2 single point on a slab, with a search for lower electronic states, 3 runs (80 to 83 atoms): 42 to 414 s each on 16 vCPUs (AMD EPYC).", "r²SCAN+rVV10 single point on a slab, with a search for lower electronic states, 2 runs (80 to 83 atoms): 160 to 184 s each on 16 vCPUs (AMD EPYC).", "optB88-vdW single point on a slab, with a search for lower electronic states, 2 runs (80 to 83 atoms): 99 to 148 s each on 16 vCPUs (Intel Xeon).", "RPBE single point on a slab, with a search for lower electronic states, 2 runs (80 to 83 atoms): 67 to 84 s each on 16 vCPUs (AMD EPYC, Intel Xeon).", "rev-vdW-DF2 force constants of an adsorbate by finite differences in the DFT code (83 atoms): 1,043 s on 16 vCPUs (Intel Xeon)."]}